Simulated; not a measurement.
{"formula": "AcMn2SnO6", "space_group": "P1", "property": "band gap", "method": {"name": "HSE06, without phonons or spin–orbit coupling, but for the values that name the coupling", "program": "dft", "known_error": "In our tests on 44 magnetic insulators of 3d metals, HSE06 missed the measured gap, mostly an edge of absorption, by 0.7 eV on average, and was usually too wide."}, "notes": ["Whether the gap is direct is judged in the zone of the magnetic cell, which is twice as large as the crystal's primitive cell and folds its bands.", "Excitations within a partly filled d shell can absorb light far below this gap.", "That is with the moments along c, and is only an estimate, since a magnet's band edges may be other states in the two methods.", "The remaining notes are on the crystal's structure and ground state.", "r²SCAN+U can choose the wrong magnetic order, or give one to a crystal that really has none."], "structure": {"cell": {"a": 5.395, "b": 5.483, "c": 5.827, "alpha": 62.27, "beta": 89.67, "gamma": 61.85}, "sites": [["Mn", "1a", 0, 0, 0], ["Mn", "1a", 0.4945, 0.0245, 0.449], ["Ac", "1a", 0.2298, 0.5427, 0.6704], ["Sn", "1a", 0.7014, 0.6059, 0.0771], ["O", "1a", 0.0939, 0.1458, 0.2339], ["O", "1a", 0.2879, 0.0231, 0.8013], ["O", "1a", 0.43, 0.4829, 0.274], ["O", "1a", 0.684, 0.5121, 0.7714], ["O", "1a", 0.7888, 0.8279, 0.2505], ["O", "1a", 0.8467, 0.8903, 0.7965]], "relaxed_in": "r²SCAN+U (U = 1.7 eV on Mn)", "starting_structure": "a calculated one from the Alexandria database"}, "values": {"band_gap_eV": 2.6, "gap_type": "indirect", "least_direct_gap_eV": 2.71, "band_gap_with_spin_orbit_eV": 2.6, "sizes_of_the_largest_moments_within_atomic_spheres_μB": {"Mn": 4.11}}, "ground_state": {"method": "r²SCAN+U", "program": "dft", "energy_above_hull_meV_per_atom": 93, "band_gap_eV": 1.44, "band_gap_with_spin_orbit_eV": 1.43, "magnetic_order": "antiferromagnetic"}, "notes_on_the_results": {"notes": ["Spin–orbit coupling doesn't change the gap in r²SCAN+U on this structure, and so is taken not to change HSE06's."]}, "run_times": {"this_property": ["HSE06 single point with band energies (20 atoms, 32 k-points, bands at 6 k-points, spin-polarised): 2.0 min on 32 vCPUs (Intel Xeon)."]}}